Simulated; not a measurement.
{"formula": "CaMo2O4", "space_group": "Cm", "property": "relaxed structure and formation energy", "method": {"name": "r²SCAN+U (U = 2.7 eV on Mo)", "program": "our DFT code", "known_error": "On oxides and halides with a U in our tests, it missed measured formation enthalpies by 0.03 eV per atom and volumes by 1% on average. Its competing phases and elements may have used any of our builds. Put on one zero, their energies agreed within 0.13 meV per atom in nine of ten, but about one magnetic run in fifty ended in another state."}, "notes": ["DFT took every step of the relaxation. No distortion of lower symmetry was looked for, except any that an order of spins or orbitals brings, so the crystal may be unstable against one.", "The hull is built from a list of measured and predicted phases of these elements, in the same method. Most of those were relaxed by a learned potential and then loosely by DFT, which in a few left the potential's cell as it was.", "The energies of the metals with a U, and of O₂, F₂ and Cl₂, each have a shift that is fitted to measured formation enthalpies.", "A label such as Ca1 counts that element's sites, in the structure's order.", "The formation energy is relative to fcc Ca, Mo's fitted energy and O₂'s fitted energy.", "In r²SCAN+U, our DFT code puts Mo₂O₃, of which our lists have no measured sample, 0.2 eV per Mo below a mixture of Mo and MoO₂, with the metal at its fitted energy. VASP, whose U acts on other orbitals, puts it 0.1 eV above. So the energy of a reaction in which trivalent Mo changes its valence is unsure by a few tenths of an eV per Mo, which can bear on the energy above the hull.", "The gap in r²SCAN+U may be too narrow, but a U on Mo or W can also open a gap in a crystal that is really a metal.", "r²SCAN+U can choose the wrong magnetic order, or give one to a crystal that really has none."], "caution": "Some of these results are doubtful; see the notes after them.", "structure": {"cell": {"a": 10.279, "b": 6.801, "c": 15.698, "beta": 77.04}, "sites": [["Ca", "2a", 0, 0, 0], ["Ca", "2a", 0.0331, 0, 0.6237], ["Ca", "2a", 0.0341, 0, 0.3769], ["Ca", "2a", 0.3461, 0, 0.7173], ["Ca", "2a", 0.6826, 0, 0.0438], ["Ca", "2a", 0.6966, 0, 0.2903], ["Mo", "2a", 0.1993, 0, 0.1689], ["Mo", "2a", 0.3673, 0, 0.3341], ["Mo", "2a", 0.2981, 0, 0.9822], ["Mo", "2a", 0.5326, 0, 0.5002], ["Mo", "2a", 0.6945, 0, 0.6657], ["Mo", "2a", 0.8466, 0, 0.8365], ["Mo", "4b", 0.093, 0.2555, 0.8354], ["Mo", "4b", 0.2846, 0.25, 0.5], ["Mo", "4b", 0.4463, 0.2534, 0.1686], ["O", "2a", -0.003, 0, 0.2399], ["O", "2a", 0.1812, 0, 0.888], ["O", "2a", 0.2042, 0, 0.4454], ["O", "2a", 0.4016, 0, 0.0911], ["O", "2a", 0.3291, 0, 0.574], ["O", "2a", 0.5285, 0, 0.2193], ["O", "2a", 0.5279, 0, 0.7724], ["O", "2a", 0.7369, 0, 0.4278], ["O", "2a", 0.6464, 0, 0.9058], ["O", "2a", 0.8643, 0, 0.555], ["O", "2a", 0.8489, 0, 0.1258], ["O", "2a", 1.0505, 0, 0.7633], ["O", "4b", 0.1386, 0.187, 0.0754], ["O", "4b", 0.1005, 0.3081, 0.5894], ["O", "4b", 0.2811, 0.3088, 0.7471], ["O", "4b", 0.2663, 0.1894, 0.2601], ["O", "4b", 0.4686, 0.19, 0.4072], ["O", "4b", 0.3985, 0.2701, 0.9252]], "relaxed_in": "r²SCAN+U (U = 2.7 eV on Mo)", "before_relaxation": {"source": "a calculated one from the Materials Project", "space_group": "Cm", "cell": {"a": 11.501, "b": 6.538, "c": 16.077, "beta": 91.48}, "sites": [["Ca", "2a", 0, 0, 0], ["Ca", "2a", 0.0009, 0, 0.6221], ["Ca", "2a", 0.0016, 0, 0.3734], ["Ca", "2a", 0.3354, 0, 0.7075], ["Ca", "2a", 0.6667, 0, 0.0425], ["Ca", "2a", 0.6682, 0, 0.2869], ["Mo", "2a", 0.1643, 0, 0.1653], ["Mo", "2a", 0.335, 0, 0.3308], ["Mo", "2a", 0.3369, 0, 0.9548], ["Mo", "2a", 0.5012, 0, 0.4978], ["Mo", "2a", 0.6683, 0, 0.6635], ["Mo", "2a", 0.8348, 0, 0.8301], ["Mo", "4b", 0.0874, 0.2549, 0.8302], ["Mo", "4b", 0.2512, 0.246, 0.4978], ["Mo", "4b", 0.4166, 0.2506, 0.1646], ["O", "2a", 0.0016, 0, 0.2332], ["O", "2a", 0.1604, 0, 0.9103], ["O", "2a", 0.1897, 0, 0.4178], ["O", "2a", 0.3222, 0, 0.0881], ["O", "2a", 0.3379, 0, 0.5668], ["O", "2a", 0.4786, 0, 0.245], ["O", "2a", 0.5244, 0, 0.7509], ["O", "2a", 0.6643, 0, 0.4293], ["O", "2a", 0.6731, 0, 0.8986], ["O", "2a", 0.8129, 0, 0.5787], ["O", "2a", 0.8483, 0, 0.09], ["O", "2a", 0.9995, 0, 0.7644], ["O", "4b", 0.0719, 0.2336, 0.0925], ["O", "4b", 0.0957, 0.2808, 0.5741], ["O", "4b", 0.2389, 0.2819, 0.7527], ["O", "4b", 0.2629, 0.2196, 0.2415], ["O", "4b", 0.4048, 0.2202, 0.4208], ["O", "4b", 0.424, 0.2495, 0.898]]}}, "values": {"formation_energy_eV_per_atom": -2.321, "energy_above_hull_meV_per_atom": 66, "band_gap_eV": 2.53, "gap_is_direct": false, "least_direct_gap_eV": 2.72, "density_g_per_cm3": 5.51, "volume_Å3_per_atom": 12.73, "magnetic_order": "ferrimagnetic", "kind_of_order_is_decided_in_this_method": true, "net_moment_μB_per_formula_unit": 1.0, "dimensions_of_bonding": 3, "is_polar": true, "nearest_neighbours_Å": {"Mo–O": 2.1, "Ca–O": 2.21}, "neighbours": {"Ca1": "6 O at 2.22 to 2.41 Å [CaO₆ octahedron, angles 64 to 106°]", "Ca2": "8 O (4 at 2.23 to 2.24 and 4 at 2.95 to 3.15 Å)", "Ca3 and Ca5": "8 O (4 at 2.21 to 2.36 and 4 at 2.82 to 3.00 Å)", "Ca4": "6 O (4 at 2.22 to 2.30 and 2 at 2.83 to 2.96 Å) [2 more O at 3.20 Å]", "Ca6": "8 O (4 at 2.25 to 2.29 and 4 at 2.70 to 3.01 Å)", "Mo1, Mo2, Mo4, Mo5, Mo6, Mo7, Mo8 and Mo9": "6 O at 2.10 to 2.24 Å [MoO₆ octahedron, angles 73 to 107°]", "Mo3": "6 O at 2.10 to 2.32 Å [MoO₆ octahedron, uneven bonds, angles 67 to 113°]", "O1, O3, O5, O6, O8, O10, O15, O16 and O17": "3 Mo at 2.12 to 2.17 Å and 2 Ca (1 at 2.22 to 2.30 and 1 at 2.85 to 3.15 Å)", "O2 and O12": "3 Mo at 2.10 to 2.20 Å and 2 Ca (1 at 2.24 to 2.26 and 1 at 2.83 to 2.96 Å)", "O4": "4 Mo (1 at 2.16, 1 at 2.21 and 2 at 2.22 Å) and 1 Ca at 2.82 Å", "O7, O9 and O14": "3 Mo at 2.10 to 2.14 Å and 1 Ca at 2.23 to 2.28 Å", "O11": "2 Mo at 2.14 Å and 3 Ca (1 at 2.22, 1 at 2.36 and 1 at 2.70 Å)", "O13": "3 Mo (1 at 2.14, 1 at 2.22 and 1 at 2.32 Å) and 2 Ca at 2.21 and 2.41 Å", "O18": "3 Mo (1 at 2.18, 1 at 2.20 and 1 at 2.24 Å) and 2 Ca at 2.34 and 3.00 Å"}, "shortest_distances_of_other_pairs_Å": {"Mo–Mo": 2.88, "Ca–Mo": 3.01, "Ca–Ca": 3.18}, "lowest_mixture_of_other_formulas": [{"formula": "CaMoO3", "space_group": "P2_1/c", "share_of_atoms": 0.714, "formation_energy_eV_per_atom": -2.637, "structure_is_from": "the Materials Project"}, {"formula": "Mo2O3", "space_group": "R-3c", "share_of_atoms": 0.238, "formation_energy_eV_per_atom": -1.926, "structure_is_by_analogy": true}, {"formula": "Mo", "share_of_atoms": 0.048}], "energy_above_that_mixture_meV_per_atom": 21}, "notes_on_the_results": {"notes": ["The crystal's relaxation moved far from the starting structure.", "Through its 6 to 8 O, each Ca shares faces with 0 to 1 Ca and 1 to 4 Mo, edges with 0 to 4 Ca and 0 to 6 Mo, and corners with 0 to 4 Ca and 2 to 12 Mo. Through its 6 O, each Mo shares faces with 1 to 2 Ca and 0 to 1 Mo, edges with 0 to 2 Ca and 0 to 6 Mo, and corners with 3 to 7 Ca and 0 to 10 Mo (Mo–O–Mo 118 to 156°).", "Started from a learned potential's guess instead, DFT relaxes the crystal into another form, which isn't clearly lower.", "The crystal lies 66 meV per atom above another structure of this formula, one from the Materials Project in space group Pnma. That structure has a formation energy of −2.387 eV per atom and 11.9 Å³ per atom, and is listed with 28 atoms in its primitive cell. On its own mesh of k-points, that structure's gap is 3.4 eV in r²SCAN+U (a full calculation may find another magnetic order, and a gap that differs by about 1 eV).", "The lowest calculated mixture of competing phases rests on the fitted energy of Mo, with which that metal's compounds are usually off by 0.1 eV for each of its atoms, and seldom by over 0.3. Alloys and other metal-rich compounds of Mo are left out in r²SCAN+U, and one of them might lower the mixture.", "Occupations of the d shells' natural orbitals, out of 1 for each spin, with U = 2.7 eV on Mo: Mo9, majority 0.98, 0.97 × 2, 0.31, 0.30 and minority 0.26, 0.25, 0.13 × 2, 0.10; Mo2, majority 0.98, 0.97, 0.96, 0.31, 0.30 and minority 0.26 × 2, 0.13 × 2, 0.10; Mo3, majority 0.99, 0.98, 0.97, 0.30, 0.27 and minority 0.25, 0.21, 0.13, 0.10, 0.09; Mo8, majority 0.98, 0.97, 0.96, 0.31, 0.30 and minority 0.26 × 2, 0.14, 0.13, 0.10. Other sites are left out.", "The band gap is indirect, from the zone-boundary point k = (0, 0, 0.5) to the zone-boundary point k = (0.5, 0.5, 0). Both edges of the gap belong to the majority spin. The least direct gap within one spin lies at a point near k = (1, 0.17, 0). Here k is in the reciprocal axes of the conventional cell.", "A U works against bonds between atoms of Mo or W, and favours moments in their place. In our tests the U stretched the Mo–Mo pairs of four halides 0.6 to 0.7 Å beyond their measured lengths, which r²SCAN alone missed by 0.2 to 0.3. It stretched two other crystals' by 0.2, and left several as they were. In this crystal, atoms of Mo or W have moments, and their polyhedra share edges or faces. Not all such neighbours really bond. But if these do, their moments, their couplings and the gap may be false, and a form with shorter bonds may be more stable. An oxide may also seem much more stable than it is: of 36 with such moments, the U lowered the energy above the hull in 28, and by over 100 meV per atom in 11."]}, "run_times": {"relaxation_and_ground_state": ["The learned potential PET-MAD, first guess at the structure, which DFT may not use (42 atoms): 31 s on 4 vCPUs (AMD EPYC).", "Our DFT code, r²SCAN+U single point, 3 runs (42 atoms, 24 k-points, spin-polarised): 3.6 to 8.1 min each on 16 vCPUs (AMD EPYC), summing to 16 min.", "Our DFT code, r²SCAN+U search for the lowest filling of the orbitals (42 atoms, 9 k-points, spin-polarised, light settings): 33 min on 4 vCPUs (AMD EPYC).", "Our DFT code, r²SCAN+U search for the lowest filling of the orbitals, 4 runs (9 k-points, spin-polarised, light settings): from 3.6 min (84 atoms) to 9.7 min (42 atoms) on 16 vCPUs (AMD EPYC), summing to 22 min.", "Our DFT code, r²SCAN+U single point, 142 runs: from 16 s (42 atoms, 9 k-points, spin-polarised, light settings) to 4.7 min (84 atoms, 36 k-points, spin-polarised) on 16 vCPUs, summing to 2.1 h.", "Our DFT code, r²SCAN+U single point, 26 runs (42 atoms, 9 k-points, light settings): from 37 s to 60 s (spin-polarised) on 4 vCPUs (AMD EPYC), summing to 22 min.", "Our DFT code, r²SCAN+U relaxation, 23 runs (spin-polarised): from 41 s (42 atoms, 24 k-points, 2 steps) to 29 min (42 atoms, 72 k-points, 24 steps) on 16 vCPUs (AMD EPYC), summing to 97 min.", "Our DFT code, r²SCAN+U relaxation (42 atoms, 40 k-points, spin-polarised, 2 steps): 11 min on 16 vCPUs (AMD EPYC).", "Our DFT code, r²SCAN+U single point with band energies, 4 runs (42 atoms, 72 k-points, spin-polarised): from 90 s (bands at 15 k-points) to 2.2 min (bands at 43 k-points) on 16 vCPUs (AMD EPYC), summing to 7.7 min.", "Together these used 78 vCPU-hours."]}}